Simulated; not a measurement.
{"formula": "Cr", "space_group": "Im-3m", "property": "relaxed structure and ground state", "method": {"name": "optB88-vdW", "program": "VASP 6.6.1", "in_general": "The crystal is relaxed with density functional theory in VASP, a plane-wave PAW code, using optB88-vdW, a nonlocal van der Waals functional, with spin. DFT starts from a learned potential's guess (PET-MAD or PET-OMat) where that lies near the starting structure, and from the starting structure too where the guess goes far. A few collinear magnetic orders are tried wherever a moment survives, and the relaxation keeps the starting symmetry unless such an order lowers it. All this is at 0 K, for perfectly ordered crystals, without zero-point energy, spin–orbit coupling or a Hubbard U. VASP gives the energies, forces and stresses, and our own optimiser moves the atoms and the cell, with the stress corrected for the finite cutoff.", "caveats": ["This functional's exchange is a GGA's, which makes a magnetic insulator's gap far too narrow, or closes it. In our test rev-vdW-DF2 gave NiCl₂ 1.0 eV, where HSE06 gave 4.2."]}, "notes": ["This functional's exchange is a GGA's, which makes a magnetic insulator's gap far too narrow, or closes it. In our test rev-vdW-DF2 gave NiCl₂ 1.0 eV, where HSE06 gave 4.2."], "values": {"volume_Å3_per_atom": 11.65, "density_g_per_cm3": 7.41, "formation_energy_eV_per_atom": 0.0, "band_gap_eV": 0.0, "magnetic_order": "antiferromagnetic", "net_spin_moment_μB_per_formula_unit": 0.0, "largest_atomic_spin_moment_μB": 0.95}, "structure": {"cell": {"a": 2.856}, "sites": [["Cr", "2a", 0, 0, 0]], "relaxed_in": "optB88-vdW", "starting_structure": "a measured one from the Crystallography Open Database", "before_relaxation": {"space_group": "Im-3m", "cell": {"a": 2.884}, "sites": [["Cr", "2a", 0, 0, 0]]}}, "measured": ["Measured at an unlisted temperature: a = 2.884 Å (National Bureau of Standards (U.S.), Circular 539, 5, 1955; COD 5000220). The relaxed volume is 2.9% smaller."], "notes_on_the_results": {"notes": ["Relaxed Cr: space group Im-3m, 1 atom in the primitive cell, 11.65 Å³ per atom, 7.41 g/cm³", "Neighbours: Cr has 14 Cr (8 at 2.47 and 6 at 2.86 Å).", "Formation energy: 0.000 eV per atom, from antiferromagnetic bcc Cr (space group Im-3m).", "Magnetism: antiferromagnetic, with no net moment. Spins are opposed in all of the Cr–Cr pairs at 2.47 Å and in none at 2.86 Å. The spins form alternating (100) layers, 1.4 Å apart. The moments within atomic spheres, whose radii are about 0.4 of each atom's shortest bond and so grow with it, are Cr ±0.95 μB. DFT often gives a metal weak moments that the real one lacks, so these may not be real.", "This is the lowest state found from ten collinear starts. On the structure relaxed from parallel spins, rougher runs with fewer k-points give the states these energies in meV per Cr, by the share of Cr–Cr pairs that are opposed: this order (all at 2.46 Å), −7.3; no moments, 0. With each relaxed and with the full k-points, this state lies 10.7 meV per Cr below the state without moments.", "Band gap (optB88-vdW): none, so it is a metal. The density of states at the Fermi level, averaged over about 0.1 eV, is 0.31 per eV per atom."]}, "run_times": {"this_calculation": ["VASP, optB88-vdW single point, 13 runs (light settings): from 9 s (1 atom, 15×15×15 k-mesh) to 76 s (4 atoms, 1,024 k-points, spin-polarised) on 16 vCPUs, summing to 5.7 min.", "The learned potential PET-OMat, finite-difference Hessian to precondition DFT's relaxation, 8 runs: from 9 s (2 atoms) to 12 s (1 atom) on 4 vCPUs (AMD EPYC), summing to 84 s.", "VASP, optB88-vdW relaxation, 8 runs: from 25 s (1 atom, 22×22×22 k-mesh, 3 steps) to 2.1 min (2 atoms, 2,048 k-points, spin-polarised, 5 steps) on 16 vCPUs, summing to 8.2 min.", "VASP, optB88-vdW single point with band energies (2 atoms, 4,394 k-points, bands at 176 k-points, spin-polarised): 54 s on 16 vCPUs (AMD EPYC).", "Together these used 4.0 vCPU-hours."]}}